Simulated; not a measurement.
{"material": "CoSi on N-terminated diamond(001)", "family": "contacts to diamond", "design": {"semiconductor": "diamond", "face": "(001)", "contact": "CoSi", "termination": "N"}, "name": "CoSi on N-terminated diamond(001)", "semiconductor": "diamond", "semiconductor_face": "(001)", "contact": "CoSi", "contact_structure": "FeSi type", "contact_space_group": "P2_13", "spin": "none, so any magnetic order is left out", "terminating_element": "N", "segregated_element": null, "method": "Periodic cells of alternating semiconductor and contact, each with two interfaces and its own orientation of the contact, which takes the strain. The learned potential PET-MAD chose each cell's endings and arrangement. Our DFT code then relaxed all but the semiconductor's middle in r²SCAN (PAW, 480 eV). A barrier joins r²SCAN's Fermi level to the bulk's HSE06 band edges through the electrostatic potential in that middle, with spin–orbit coupling in the valence edge. It and the interface energy are means of the cell's two interfaces. The interface energy is against the bulk semiconductor and the strained contact, whose strain energy is the learned potential's, at the chemical potentials given, which are in the middle of any range that is left free, and against the pure element for any added atoms. That with no reservoir has each cell at the potentials that favour it least, of those that the two crystals allow. A relaxation has settled once its forces are under 0.12 eV/Å and the next step promises under 0.03 eV, or once they are under 0.35 eV/Å and two steps have gained under 0.03 eV.", "check_against_measurements": {"summary": "This method failed its comparison with measurements on such contacts. Against published hole barriers of 38 contacts on bare or terminated diamond, it was 0.62 eV off (root mean square), and 0.31 eV too high on average. The difference between two contacts or terminations was 0.66 eV off, which ties with the 0.67 eV of predicting none. Compounds and interface energies are unchecked. That comparison came before terminated faces were made to keep their order, and a rerun of most of those cases was no better. The calculated gap is 5.30 eV, against a measured 5.47 (as quoted by Baumann and Nemanich, Journal of Applied Physics 83, 2072, 1998). So these values are this method's, and aren't known to be a real contact's.", "properties": {}}, "notes": ["with one cell, the barrier is that of the arrangement found, and another search could give a different one", "every interface is clean and at 0 K; the search lets the outer 3 to 4 Å of each crystal mix, which for a reactive metal can take up most or all of the contact, as that may be only 11 Å thick", "the search is short and can miss the lowest arrangement, and the barriers have no image lowering or band bending", "the k-mesh is shifted to leave out the zone's centre, so states at a band's very edge aren't sampled; a negative barrier means that the Fermi level lies in the band, and its size is rough", "VASP supplied the band edges' small steps from the k-mesh to the true extrema, and the spin–orbit shift", "each face has one terminating atom for each of its outer atoms, and the search favoured arrangements that keep that layer on it under the contact"], "electron_barrier_eV": 3.06, "hole_barrier_eV": 2.23, "hse06_band_gap_eV": 5.3, "interface_energy_J_per_m2": 3.6, "interface_energy_with_no_reservoir_J_per_m2": 3.74, "values_are": "means over the cells", "cells_without_a_result": 0, "barrier_standard_error_eV": 0.17, "barrier_standard_error_is": "from the 0.17 eV by which such a contact's cells usually scatter", "chemical_potentials_against_the_elements_eV": {"C": 0.0, "Co": -0.49, "Si": -0.49}, "cells": [{"contact_face": "(110)", "contact_strains_percent": [5.5, -0.5], "area_angstrom2": 57.1, "formula": "C171Co32N18Si34", "electron_barrier_eV": 3.06, "hole_barrier_eV": 2.23, "interface_energy_J_per_m2": 3.6, "rough_electron_barriers_at_the_semiconductors_upper_and_lower_faces_from_the_field_in_its_middle_eV": [3.2, 2.93], "k_mesh": [4, 4, 1], "largest_force_eV_per_angstrom": 0.281, "relaxation_settled": true, "thickest_mixed_layer_angstrom": 0.0, "contact_atoms": 66, "contact_atoms_over_3.6_angstrom_from_the_semiconductors": 51, "structure_from_the_learned_potential": {"lattice_angstrom": [[-7.553, 0.0, 0.0], [-2.518, -7.553, 0.0], [-2.076, 0.58, 32.139]], "species": ["Si", "Si", "Si", "Si", "Co", "Co", "Co", "Co", "Co", "Co", "Co", "Co", "Si", "Si", "Si", "Si", "Si", "Si", "N", "N", "N", "N", "N", "N", "N", "N", "N", "C", "C", "C", "C", "C", "C", "C", "C", "C", "C", "C", "C", "C", "C", "C", "C", "C", "C", "C", "C", "C", "C", "C", "C", "C", "C", "C", "C", "C", "C", "C", "C", "C", "C", "C", "C", "C", "C", "C", "C", "C", "C", "C", "C", "C", "C", "C", "C", "C", "C", "C", "C", "C", "C", "C", "C", "C", "C", "C", "C", "C", "C", "C", "C", "C", "C", "C", "C", "C", "C", "C", "C", "C", "C", "C", "C", "C", "C", "C", "C", "C", "C", "C", "C", "C", "C", "C", "C", "C", "C", "C", "C", "C", "C", "C", "C", "C", "C", "C", "C", "C", "C", "C", "C", "C", "C", "C", "C", "C", "C", "C", "C", "C", "C", "C", "C", "C", "C", "C", "C", "C", "C", "C", "C", "C", "C", "C", "C", "C", "C", "C", "C", "C", "C", "C", "C", "C", "C", "C", "C", "C", "C", "C", "C", "C", "C", "C", "C", "C", "C", "C", "C", "C", "C", "C", "C", "C", "C", "C", "C", "C", "C", "C", "C", "C", "C", "C", "C", "C", "C", "C", "N", "N", "N", "N", "N", "N", "N", "N", "N", "Si", "Si", "Si", "Co", "Co", "Co", "Si", "Co", "Co", "Co", "Si", "Co", "Co", "Si", "Si", "Si", "Si", "Si", "Si", "Si", "Co", "Co", "Co", "Co", "Co", "Co", "Si", "Si", "Co", "Co", "Si", "Si", "Si", "Si", "Si", "Si", "Co", "Co", "Co", "Co", "Co", "Co", "Si", "Si", "Co", "Co", "Si", "Si"], "cartesian_positions_angstrom": [[-3.348, -4.67, -12.003], [-5.79, -0.896, -11.995], [-5.852, -5.369, -11.577], [-0.829, -1.682, -11.484], [-2.546, -7.052, -11.41], [-5.14, -3.096, -11.377], [-2.65, -0.159, -10.973], [-7.647, -3.822, -10.961], [-2.604, -2.922, -10.871], [-7.561, -6.654, -10.844], [-4.16, -5.101, -9.904], [-6.062, -1.254, -9.596], [-3.875, -1.744, -9.516], [-3.695, -7.23, -9.52], [-6.114, -3.696, -9.383], [-8.952, -6.399, -9.325], [-6.11, -6.424, -9.273], [-1.373, -3.563, -9.239], [-8.904, -5.032, -8.067], [-6.307, -5.041, -8.02], [-6.251, -2.502, -8.024], [-6.284, -0.032, -7.988], [-3.834, -5.014, -7.964], [-1.255, -2.493, -7.912], [-3.734, -0.014, -7.936], [-3.769, -2.5, -7.903], [-1.237, -0.038, -7.866], [-2.603, -5.031, -7.166], [-7.565, -5.034, -7.164], [-7.556, -2.513, -7.133], [-5.004, -2.509, -7.114], [-5.006, -5.037, -7.122], [-5.009, -0.011, -7.12], [-2.523, -2.517, -7.096], [-7.555, -0.028, -7.092], [-2.498, -0.025, -7.077], [-7.55, -3.781, -6.258], [-7.56, -6.292, -6.258], [-2.528, -3.785, -6.225], [-5.05, -3.78, -6.225], [-2.508, -6.294, -6.242], [-5.037, -1.26, -6.221], [-5.035, -6.302, -6.22], [-7.542, -1.273, -6.22], [-2.509, -1.273, -6.195], [-1.257, -3.783, -5.351], [-3.784, -3.791, -5.342], [-8.81, -6.288, -5.351], [-6.302, -3.782, -5.343], [-6.295, -6.296, -5.348], [-3.768, -6.295, -5.344], [-6.295, -1.259, -5.339], [-3.776, -1.266, -5.331], [-1.253, -1.264, -5.324], [-8.806, -5.038, -4.453], [-6.3, -5.042, -4.453], [-8.813, -7.552, -4.451], [-3.777, -5.042, -4.447], [-1.257, -2.522, -4.449], [-1.254, 0.001, -4.446], [-6.295, -2.516, -4.45], [-3.781, -0.005, -4.449], [-3.778, -2.531, -4.451], [-2.518, -5.036, -3.561], [-2.518, -2.518, -3.561], [-7.553, -5.036, -3.561], [-7.553, -2.518, -3.561], [-7.553, 0.0, -3.561], [-5.036, -5.036, -3.561], [-5.036, -2.518, -3.561], [-5.036, 0.0, -3.561], [-2.518, 0.0, -3.561], [-2.518, -3.777, -2.67], [-2.518, -1.259, -2.67], [-7.553, -3.777, -2.67], [-7.553, -1.259, -2.67], [-2.518, -6.294, -2.67], [-5.036, -3.777, -2.67], [-5.036, -1.259, -2.67], [-7.553, -6.294, -2.67], [-5.036, -6.294, -2.67], [-8.812, -6.294, -1.78], [-1.259, -3.777, -1.78], [-6.294, -6.294, -1.78], [-6.294, -3.777, -1.78], [-6.294, -1.259, -1.78], [-3.777, -6.294, -1.78], [-3.777, -3.777, -1.78], [-3.777, -1.259, -1.78], [-1.259, -1.259, -1.78], [-8.812, -5.036, -0.89], [-1.259, -2.518, -0.89], [-6.294, -5.036, -0.89], [-6.294, -2.518, -0.89], [-6.294, 0.0, -0.89], [-3.777, -5.036, -0.89], [-3.777, -2.518, -0.89], [-3.777, 0.0, -0.89], [-1.259, 0.0, -0.89], [-7.553, -7.553, 0.0], [-7.553, -5.036, 0.0], [-5.036, -7.553, 0.0], [-5.036, -5.036, 0.0], [-5.036, -2.518, 0.0], [-2.518, -7.553, 0.0], [-2.518, -5.036, 0.0], [-2.518, -2.518, 0.0], [-7.553, -2.518, 0.0], [-7.553, -6.294, 0.89], [-7.553, -3.777, 0.89], [-5.036, -6.294, 0.89], [-5.036, -3.777, 0.89], [-5.036, -1.259, 0.89], [-2.518, -6.294, 0.89], [-2.518, -3.777, 0.89], [-2.518, -1.259, 0.89], [-7.553, -1.259, 0.89], [-3.777, -1.259, 1.78], [-6.294, -6.294, 1.78], [-1.259, -1.259, 1.78], [-3.777, -6.294, 1.78], [-3.777, -3.777, 1.78], [-6.294, -1.259, 1.78], [-8.812, -6.294, 1.78], [-8.812, -3.777, 1.78], [-6.294, -3.777, 1.78], [-6.294, -7.553, 2.67], [-6.294, -5.036, 2.67], [-3.777, -7.553, 2.67], [-3.777, -5.036, 2.67], [-3.777, -2.518, 2.67], [-8.812, -7.553, 2.67], [-8.812, -5.036, 2.67], [-1.259, -2.518, 2.67], [-6.294, -2.518, 2.67], [-2.518, -2.518, 3.561], [-2.518, 0.0, 3.561], [-7.553, -2.518, 3.561], [-2.518, -7.553, 3.561], [-2.518, -5.036, 3.561], [-5.036, -2.518, 3.561], [-7.553, -7.553, 3.561], [-7.553, -5.036, 3.561], [-5.036, -5.036, 3.561], [-7.55, -3.777, 4.449], [-5.03, -1.258, 4.45], [-5.033, -6.294, 4.448], [-2.517, -6.294, 4.447], [-7.548, -6.296, 4.449], [-2.519, -3.776, 4.453], [-5.033, -3.777, 4.449], [-7.551, -1.258, 4.451], [-2.519, -1.259, 4.45], [-1.257, -3.776, 5.337], [-6.29, -6.293, 5.339], [-3.774, -6.298, 5.335], [-8.811, -6.291, 5.334], [-1.258, -1.26, 5.337], [-6.29, -1.255, 5.34], [-3.778, -3.78, 5.343], [-6.291, -3.777, 5.339], [-3.774, -1.259, 5.342], [-1.249, -0.001, 6.225], [-6.294, -2.517, 6.228], [-3.773, -5.043, 6.227], [-1.263, -2.519, 6.229], [-8.814, -5.036, 6.225], [-6.296, -5.035, 6.23], [-6.297, -7.551, 6.228], [-8.814, -7.546, 6.225], [-3.77, -2.518, 6.229], [-7.557, -5.037, 7.116], [-5.04, -0.002, 7.115], [-2.515, -2.518, 7.127], [-2.507, 0.0, 7.109], [-5.035, -2.516, 7.115], [-7.554, -2.514, 7.117], [-2.519, -5.031, 7.12], [0.001, 0.004, 7.127], [-5.032, -5.038, 7.117], [-5.042, -1.257, 7.996], [-7.546, -6.294, 8.0], [-2.518, -3.782, 8.012], [-7.552, -3.776, 8.001], [-2.508, -1.245, 7.996], [-2.531, -6.286, 8.013], [-7.556, -1.258, 8.012], [-5.03, -6.296, 8.004], [-5.042, -3.784, 8.001], [-8.812, -6.295, 8.864], [-1.252, -3.745, 8.894], [-3.775, -1.246, 8.876], [-6.298, -3.766, 8.896], [-6.268, -6.342, 8.901], [-6.295, -1.284, 8.905], [-3.79, -3.752, 8.897], [-1.256, -1.257, 8.921], [-3.797, -6.296, 8.925], [-3.778, -0.031, 9.702], [-6.292, -2.536, 9.695], [-3.786, -2.495, 9.693], [-1.253, -2.515, 9.738], [-8.827, -5.036, 9.735], [-3.778, -7.527, 9.759], [-6.266, 0.013, 9.759], [-6.277, -5.079, 9.771], [-3.792, -4.992, 9.817], [-2.551, -2.534, 10.943], [-7.598, -5.339, 10.994], [-2.537, -7.282, 11.042], [-4.91, -0.059, 11.172], [-2.517, -4.971, 11.22], [-5.032, -4.875, 11.254], [-5.592, -2.702, 11.33], [-7.126, -1.35, 12.381], [-2.306, -0.65, 12.316], [-7.119, -4.059, 12.596], [-6.284, -6.358, 12.868], [-3.571, -2.951, 12.904], [-8.652, -6.386, 12.968], [-1.27, -2.657, 13.087], [-5.179, -1.084, 13.362], [-3.024, -5.098, 13.426], [-5.345, -4.076, 13.916], [-0.429, -0.171, 13.95], [-2.871, -1.105, 14.469], [-7.954, -4.829, 14.559], [-4.684, -6.372, 14.503], [-7.147, -2.617, 14.665], [-7.178, -7.031, 15.11], [-2.162, -3.248, 15.164], [-2.147, -6.079, 15.367], [-4.627, -2.321, 15.286], [-6.336, -0.847, 15.962], [-3.827, -4.615, 16.009], [-1.074, -0.81, 16.068], [-6.077, -4.625, 16.068], [-7.956, -3.056, 16.662], [-5.424, -6.854, 16.621], [-7.916, -5.897, 16.961], [-2.889, -2.104, 16.963], [-2.882, -6.737, 17.576], [-5.402, -2.967, 17.54], [-2.142, -4.505, 17.542], [-4.658, -0.72, 17.501], [-4.682, -5.166, 18.234], [-7.203, -1.372, 18.203], [-7.154, -4.211, 18.446], [-2.117, -0.436, 18.464], [-6.327, -6.536, 19.071], [-1.298, -2.713, 19.082], [-8.584, -6.514, 19.032], [-3.57, -2.744, 19.009], [-5.443, -1.164, 19.594], [-2.945, -4.885, 19.665]]}, "structure_relaxed_in_r2scan": {"lattice_angstrom": [[-7.553, 0.0, 0.0], [-2.518, -7.553, 0.0], [-2.091, 0.633, 32.169]], "species": ["Si", "Si", "Si", "Si", "Co", "Co", "Co", "Co", "Co", "Co", "Co", "Co", "Si", "Si", "Si", "Si", "Si", "Si", "N", "N", "N", "N", "N", "N", "N", "N", "N", "C", "C", "C", "C", "C", "C", "C", "C", "C", "C", "C", "C", "C", "C", "C", "C", "C", "C", "C", "C", "C", "C", "C", "C", "C", "C", "C", "C", "C", "C", "C", "C", "C", "C", "C", "C", "C", "C", "C", "C", "C", "C", "C", "C", "C", "C", "C", "C", "C", "C", "C", "C", "C", "C", "C", "C", "C", "C", "C", "C", "C", "C", "C", "C", "C", "C", "C", "C", "C", "C", "C", "C", "C", "C", "C", "C", "C", "C", "C", "C", "C", "C", "C", "C", "C", "C", "C", "C", "C", "C", "C", "C", "C", "C", "C", "C", "C", "C", "C", "C", "C", "C", "C", "C", "C", "C", "C", "C", "C", "C", "C", "C", "C", "C", "C", "C", "C", "C", "C", "C", "C", "C", "C", "C", "C", "C", "C", "C", "C", "C", "C", "C", "C", "C", "C", "C", "C", "C", "C", "C", "C", "C", "C", "C", "C", "C", "C", "C", "C", "C", "C", "C", "C", "C", "C", "C", "C", "C", "C", "C", "C", "C", "C", "C", "C", "C", "C", "C", "C", "C", "C", "N", "N", "N", "N", "N", "N", "N", "N", "N", "Si", "Si", "Si", "Co", "Co", "Co", "Si", "Co", "Co", "Co", "Si", "Co", "Co", "Si", "Si", "Si", "Si", "Si", "Si", "Si", "Co", "Co", "Co", "Co", "Co", "Co", "Si", "Si", "Co", "Co", "Si", "Si", "Si", "Si", "Si", "Si", "Co", "Co", "Co", "Co", "Co", "Co", "Si", "Si", "Co", "Co", "Si", "Si"], "cartesian_positions_angstrom": [[-3.345, -4.708, -12.04], [-5.768, -0.957, -11.996], [-5.834, -5.406, -11.602], [-0.812, -1.716, -11.539], [-2.52, -7.104, -11.346], [-5.13, -3.136, -11.345], [-2.684, -0.219, -10.991], [-7.634, -3.834, -10.979], [-2.583, -2.974, -10.921], [-7.556, -6.693, -10.866], [-4.17, -5.132, -9.902], [-6.073, -1.264, -9.562], [-3.896, -1.837, -9.594], [-3.736, -7.3, -9.548], [-6.124, -3.729, -9.38], [-8.943, -6.391, -9.345], [-6.108, -6.442, -9.282], [-1.376, -3.567, -9.265], [-8.906, -5.03, -8.062], [-6.302, -5.036, -8.012], [-6.254, -2.51, -8.024], [-6.293, -0.022, -7.992], [-3.829, -5.011, -7.952], [-1.259, -2.505, -7.915], [-3.739, 0.012, -7.906], [-3.769, -2.49, -7.932], [-1.235, -0.048, -7.874], [-2.608, -5.034, -7.161], [-7.566, -5.036, -7.155], [-7.563, -2.512, -7.137], [-4.999, -2.5, -7.13], [-5.003, -5.028, -7.127], [-5.01, -0.0, -7.118], [-2.529, -2.502, -7.11], [-7.559, -0.028, -7.096], [-2.504, -0.012, -7.076], [-7.551, -3.78, -6.256], [-7.566, -6.286, -6.249], [-2.531, -3.776, -6.237], [-5.044, -3.769, -6.234], [-2.516, -6.292, -6.238], [-5.031, -1.255, -6.226], [-5.034, -6.288, -6.218], [-7.536, -1.273, -6.222], [-2.51, -1.262, -6.202], [-1.264, -3.781, -5.353], [-3.781, -3.776, -5.342], [-8.818, -6.286, -5.349], [-6.294, -3.778, -5.347], [-6.295, -6.289, -5.343], [-3.776, -6.29, -5.338], [-6.289, -1.257, -5.341], [-3.773, -1.259, -5.335], [-1.251, -1.263, -5.333], [-8.813, -5.034, -4.452], [-6.295, -5.034, -4.452], [-8.811, -7.551, -4.453], [-3.775, -5.033, -4.448], [-1.256, -2.52, -4.452], [-1.255, 0.001, -4.449], [-6.295, -2.514, -4.453], [-3.781, 0.0, -4.451], [-3.78, -2.517, -4.449], [-2.518, -5.036, -3.561], [-2.518, -2.518, -3.561], [-7.553, -5.036, -3.561], [-7.553, -2.518, -3.561], [-7.553, 0.0, -3.561], [-5.036, -5.036, -3.561], [-5.036, -2.518, -3.561], [-5.036, 0.0, -3.561], [-2.518, 0.0, -3.561], [-2.518, -3.777, -2.67], [-2.518, -1.259, -2.67], [-7.553, -3.777, -2.67], [-7.553, -1.259, -2.67], [-2.518, -6.294, -2.67], [-5.036, -3.777, -2.67], [-5.036, -1.259, -2.67], [-7.553, -6.294, -2.67], [-5.036, -6.294, -2.67], [-8.812, -6.294, -1.78], [-1.259, -3.777, -1.78], [-6.294, -6.294, -1.78], [-6.294, -3.777, -1.78], [-6.294, -1.259, -1.78], [-3.777, -6.294, -1.78], [-3.777, -3.777, -1.78], [-3.777, -1.259, -1.78], [-1.259, -1.259, -1.78], [-8.812, -5.036, -0.89], [-1.259, -2.518, -0.89], [-6.294, -5.036, -0.89], [-6.294, -2.518, -0.89], [-6.294, 0.0, -0.89], [-3.777, -5.036, -0.89], [-3.777, -2.518, -0.89], [-3.777, 0.0, -0.89], [-1.259, 0.0, -0.89], [-7.553, -7.553, 0.0], [-7.553, -5.036, 0.0], [-5.036, -7.553, 0.0], [-5.036, -5.036, 0.0], [-5.036, -2.518, 0.0], [-2.518, -7.553, 0.0], [-2.518, -5.036, 0.0], [-2.518, -2.518, 0.0], [-7.553, -2.518, 0.0], [-7.553, -6.294, 0.89], [-7.553, -3.777, 0.89], [-5.036, -6.294, 0.89], [-5.036, -3.777, 0.89], [-5.036, -1.259, 0.89], [-2.518, -6.294, 0.89], [-2.518, -3.777, 0.89], [-2.518, -1.259, 0.89], [-7.553, -1.259, 0.89], [-3.777, -1.259, 1.78], [-6.294, -6.294, 1.78], [-1.259, -1.259, 1.78], [-3.777, -6.294, 1.78], [-3.777, -3.777, 1.78], [-6.294, -1.259, 1.78], [-8.812, -6.294, 1.78], [-8.812, -3.777, 1.78], [-6.294, -3.777, 1.78], [-6.294, -7.553, 2.67], [-6.294, -5.036, 2.67], [-3.777, -7.553, 2.67], [-3.777, -5.036, 2.67], [-3.777, -2.518, 2.67], [-8.812, -7.553, 2.67], [-8.812, -5.036, 2.67], [-1.259, -2.518, 2.67], [-6.294, -2.518, 2.67], [-2.518, -2.518, 3.561], [-2.518, 0.0, 3.561], [-7.553, -2.518, 3.561], [-2.518, -7.553, 3.561], [-2.518, -5.036, 3.561], [-5.036, -2.518, 3.561], [-7.553, -7.553, 3.561], [-7.553, -5.036, 3.561], [-5.036, -5.036, 3.561], [-7.556, -3.776, 4.449], [-5.034, -1.259, 4.451], [-5.033, -6.294, 4.449], [-2.519, -6.294, 4.447], [-7.556, -6.294, 4.45], [-2.522, -3.777, 4.448], [-5.031, -3.776, 4.449], [-7.554, -1.26, 4.449], [-2.521, -1.258, 4.449], [-1.263, -3.776, 5.337], [-6.294, -6.296, 5.338], [-3.774, -6.292, 5.34], [-8.816, -6.295, 5.339], [-1.261, -1.256, 5.338], [-6.296, -1.263, 5.339], [-3.776, -3.774, 5.343], [-6.293, -3.777, 5.334], [-3.776, -1.256, 5.342], [-1.258, 0.002, 6.228], [-6.297, -2.523, 6.23], [-3.774, -5.035, 6.23], [-1.26, -2.516, 6.23], [-8.814, -5.035, 6.225], [-6.295, -5.035, 6.228], [-6.294, -7.55, 6.231], [-8.814, -7.554, 6.228], [-3.778, -2.516, 6.234], [-7.556, -5.038, 7.116], [-5.038, -0.0, 7.117], [-2.517, -2.512, 7.126], [-2.513, 0.006, 7.121], [-5.04, -2.526, 7.121], [-7.554, -2.52, 7.124], [-2.518, -5.031, 7.12], [-0.004, 0.006, 7.124], [-5.032, -5.043, 7.122], [-5.042, -1.263, 7.996], [-7.549, -6.29, 8.004], [-2.52, -3.78, 8.01], [-7.554, -3.785, 8.006], [-2.514, -1.241, 8.005], [-2.524, -6.284, 8.013], [-7.553, -1.255, 8.008], [-5.027, -6.296, 8.021], [-5.04, -3.794, 8.012], [-8.808, -6.296, 8.874], [-1.258, -3.75, 8.893], [-3.787, -1.234, 8.884], [-6.302, -3.768, 8.899], [-6.273, -6.346, 8.908], [-6.294, -1.286, 8.897], [-3.784, -3.76, 8.907], [-1.253, -1.259, 8.916], [-3.784, -6.304, 8.933], [-3.766, -0.027, 9.716], [-6.311, -2.532, 9.686], [-3.799, -2.493, 9.715], [-1.266, -2.519, 9.721], [-8.817, -5.039, 9.733], [-3.764, -7.541, 9.757], [-6.267, 0.015, 9.75], [-6.274, -5.075, 9.773], [-3.785, -4.999, 9.81], [-2.518, -2.522, 10.963], [-7.587, -5.332, 11.016], [-2.524, -7.324, 11.052], [-4.937, -0.07, 11.184], [-2.532, -4.986, 11.211], [-4.995, -4.816, 11.275], [-5.53, -2.637, 11.269], [-7.089, -1.361, 12.422], [-2.264, -0.628, 12.354], [-7.098, -4.036, 12.602], [-6.279, -6.358, 12.894], [-3.555, -2.903, 12.918], [-8.655, -6.385, 12.987], [-1.243, -2.656, 13.112], [-5.194, -1.086, 13.44], [-3.007, -5.062, 13.457], [-5.329, -4.07, 13.912], [-0.422, -0.166, 13.969], [-2.86, -1.098, 14.497], [-7.936, -4.824, 14.566], [-4.67, -6.362, 14.502], [-7.114, -2.608, 14.678], [-7.169, -7.028, 15.106], [-2.15, -3.257, 15.177], [-2.12, -6.086, 15.394], [-4.607, -2.346, 15.334], [-6.319, -0.829, 15.983], [-3.81, -4.622, 16.019], [-1.061, -0.814, 16.089], [-6.066, -4.627, 16.089], [-7.939, -3.055, 16.668], [-5.407, -6.847, 16.624], [-7.894, -5.886, 16.979], [-2.877, -2.089, 16.978], [-2.875, -6.73, 17.588], [-5.396, -2.957, 17.55], [-2.119, -4.487, 17.556], [-4.645, -0.676, 17.514], [-4.675, -5.178, 18.264], [-7.192, -1.372, 18.221], [-7.15, -4.204, 18.474], [-2.104, -0.429, 18.492], [-6.318, -6.524, 19.086], [-1.288, -2.702, 19.091], [-8.582, -6.504, 19.071], [-3.564, -2.737, 19.031], [-5.43, -1.161, 19.582], [-2.929, -4.871, 19.663]]}}], "notes_on_the_results": {"notes": ["the search could add or remove atoms at the chemical potentials given, as if from a reservoir, and the interface energy includes what that gained; had the two crystals been their only source, with pure elements left over, the same cells would give 3.74 J/m², or less if those elements reacted in turn"]}, "run_times": ["structure search with the learned potential PET-MAD (255 atoms): 2,011 s on 16 vCPUs (Intel Xeon).", "r²SCAN relaxation in our DFT code (255 atoms): 647 s on 16 vCPUs (Intel Xeon).", "r²SCAN single point in our DFT code (255 atoms): 1,551 s on 16 vCPUs (Intel Xeon)."]}